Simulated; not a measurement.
{"material": "Al0.75Sc0.25N with Ga on 16.7% of the cation sites, as a (0001) film at +1% biaxial strain", "wanted": "its permittivity, stiffness and piezoelectric constants", "series": ["Al0.75Sc0.25N with 8 X on cation sites, in a cell of 48 formula units, as a film at +1% strain: the element X changes", "Al0.75Sc0.25N with n Ga on cation sites, in a cell of 48 formula units, as a film at +1% strain: the number n changes", "Al0.75Sc0.25N with 8 Ga on cation sites, in a cell of 48 formula units, as a film: the strain changes"], "method": "Plane-wave PAW DFT in our DFT code, at 0 K, in a neutral periodic cell of 48 formula units, Al28Sc12Ga8N48, with a smooth cutoff centred at 570 eV (510 in HSE06). Structures were searched with the learned potential PET-MAD, and relaxed on the forces of r²SCAN+rVV10. The cations are in one fixed quasi-random arrangement. The film is a bulk cell with no surfaces, whose plane is held at this strain from the same composition's stress-free wurtzite phase (positive is tensile). Its height is free. Values in r²SCAN, PBEsol and LDA are each relaxed again in that functional, on its own lattice. Gaps are between the last filled and the first empty level on four k-points that include Γ, after a search for lower electronic states, and HSE06's are on the r²SCAN+rVV10 structures. Optical permittivities and Born charges are by perturbation theory, on k-points that our DFT code refines. The ions' harmonic response, the stiffness and the Berry phases are by finite differences on the k-point (¼, ¼, ¼).", "definitions": "Permittivities are relative and at fixed strain, stiffnesses are at fixed field, and piezoelectric constants are the proper ones. All are those of one domain, with no part from moving walls, hopping defects or a change of phase. Axis 3 is c, from a cation to the anion that it bonds along c, and the tensors are averaged about it. d33f = e33/C33 and e31f = e31 − e33·C13/C33 are a clamped film's, kt² = e33²/(e33² + ε₀·ε33·C33), and the sound speed is the longitudinal one at open circuit. Stiffnesses are the slopes of the stress in the strained state, and C13 is that of σ3. The effective polar frequency is that at which one vibration with all the Born charges' strength would give the ions' part of the permittivity. The shifts are means along axis 3, for a field or a strain along it, and linearity is tested only there. Coordinations are Hoppe's effective ones.", "known_errors": ["Mean errors of r²SCAN+rVV10 against measurements at room temperature, with marks that were set beforehand: undoped wurtzites' stiffness, 5% on 15 values (mark 10%); undoped wurtzites' piezoelectric constants, 17% on 6 values (mark 20%); undoped wurtzites' static permittivity, 8% on 5 values (mark 15%); AlScN's stiffness, 5% on 14 values (mark 10%) and 8% on 6 changes with doping (mark 50%); AlScN's piezoelectric constants e, 10% on 11 values (mark 20%) and 22% on 2 changes with doping (mark 50%); AlScN's piezoelectric constants d, 13% on 7 values (mark 30%); d33 in wurtzite alloys other than AlScN, 57% on 4 values (mark 30%), which misses; their gain in d33, 37% on 6 changes with doping (mark 50%); AlN alloys' coupling, 36% on 7 values (mark 30%) and 65% on 2 changes with doping (mark 50%), which misses; AlN alloys' sound speed, 6% on 5 values (mark 7%) and 20% on 3 changes with doping (mark 50%); AlN alloys' static permittivity, 19% on 8 values (mark 20%); wurtzites' optical permittivity, 12% on 11 values (mark 10%) and 37% on 5 changes with doping (mark 50%), which misses.", "For AlN and its alloys alone, the sizes were off by these amounts: static permittivity −35 to +15% (9 values); constants e −13 to +24% (14 values); constants d −22 to +28% (9 values); coupling −4 to +94% (7 values); stiffness −16 to +14% (19 values); optical permittivity −6 to −3% (3 values).", "Most alloys' measured values are films' or resonators', and laboratories differ by up to about half, so that error may not all be the method's. Strained films, GaN's piezoelectric constants and hosts other than AlN, GaN and ZnO weren't checked against measurements.", "Against denser k-meshes, in three alloys, the semilocal permittivities, stiffnesses and e33 moved by 0.2% at most, and the shears' e by under 2%.", "In 8 polar cells VASP, along our DFT code's patterns of shifts, differed on average by 12.6% in the ions' part of ε33, 1.2% in e33 and 0.3% in C33.", "In 12 nitride alloys, the standard deviation between two or three quasi-random arrangements was 0 to 8% in e33, 1 to 12% in d33f and 0 to 5% in ε33."], "phases": {"wurtzite": {"static_permittivity_33": {"r²SCAN+rVV10": 12.59, "r²SCAN": 12.61, "PBEsol": 13.44, "LDA": 13.18}, "static_permittivity_11": {"r²SCAN+rVV10": 9.5, "r²SCAN": 9.55, "PBEsol": 10.06, "LDA": 9.83}, "optical_permittivity_33": {"r²SCAN+rVV10": 5.21, "r²SCAN": 5.19, "PBEsol": 5.69, "LDA": 5.61}, "optical_permittivity_11": {"r²SCAN+rVV10": 5.0, "r²SCAN": 4.98, "PBEsol": 5.42, "LDA": 5.36}, "e33_C_per_m2": {"r²SCAN+rVV10": 2.31, "r²SCAN": 2.23, "PBEsol": 2.41, "LDA": 2.54}, "e31_C_per_m2": {"r²SCAN+rVV10": -0.64, "r²SCAN": -0.6, "PBEsol": -0.65, "LDA": -0.7}, "e15_C_per_m2": {"r²SCAN+rVV10": -0.21, "r²SCAN": -0.2, "PBEsol": -0.23, "LDA": -0.24}, "d33f_pm_per_V": {"r²SCAN+rVV10": 9.77, "r²SCAN": 9.36, "PBEsol": 11.22, "LDA": 11.44}, "e31f_C_per_m2": {"r²SCAN+rVV10": -1.85, "r²SCAN": -1.74, "PBEsol": -2.02, "LDA": -2.19}, "thickness_coupling_kt2_percent": {"r²SCAN+rVV10": 16.8, "r²SCAN": 15.8, "PBEsol": 18.5, "LDA": 19.9}, "C33_GPa": {"r²SCAN+rVV10": 237, "r²SCAN": 238, "PBEsol": 215, "LDA": 222}, "C11_GPa": {"r²SCAN+rVV10": 314, "r²SCAN": 312, "PBEsol": 296, "LDA": 311}, "C12_GPa": {"r²SCAN+rVV10": 138, "r²SCAN": 134, "PBEsol": 135, "LDA": 145}, "C13_GPa": {"r²SCAN+rVV10": 124, "r²SCAN": 121, "PBEsol": 122, "LDA": 130}, "C44_GPa": {"r²SCAN+rVV10": 105, "r²SCAN": 105, "PBEsol": 98, "LDA": 102}, "sound_speed_along_c_km_per_s": {"r²SCAN+rVV10": 8.66, "r²SCAN": 8.66, "PBEsol": 8.34, "LDA": 8.44}, "gap_eV": {"r²SCAN+rVV10": 3.73, "r²SCAN": 3.76, "PBEsol": 3.25, "LDA": 3.22, "HSE06": 4.6}, "lattice_constants_A": {"r²SCAN+rVV10": [3.26, 5.002], "r²SCAN": [3.264, 5.015], "PBEsol": [3.265, 4.995], "LDA": [3.239, 4.946]}, "what_explains_them_in_r²SCAN+rVV10": {"c_over_a": 1.534, "mean_u": 0.3929, "least_and_most_buckling_of_a_column_A": [0.33, 0.62], "volume_per_cation_site_A3": 23.01, "density_g_per_cm3": 3.796, "by_element": {"Al": {"coordination": 4.0, "bond_A": 1.909, "bader_charge_e": 2.49, "born_charge_11_33_e": [2.62, 2.73], "shift_against_N_pm_per_MV_per_cm": 0.26, "shift_against_N_pm_per_percent_of_strain": 1.05}, "Ga": {"coordination": 4.0, "bond_A": 1.964, "bader_charge_e": 1.64, "born_charge_11_33_e": [2.67, 2.8], "shift_against_N_pm_per_MV_per_cm": 0.29, "shift_against_N_pm_per_percent_of_strain": 0.98}, "Sc": {"coordination": 4.0, "bond_A": 2.084, "bader_charge_e": 1.89, "born_charge_11_33_e": [2.98, 3.3], "shift_against_N_pm_per_MV_per_cm": 0.47, "shift_against_N_pm_per_percent_of_strain": 2.41}, "N": {"coordination": 3.8, "bond_A": 1.947, "bader_charge_e": -2.2, "born_charge_11_33_e": [-2.72, -2.89]}}, "mean_stress_in_the_plane_GPa": 3.3, "effective_polar_frequency_11_33_per_cm": [595, 493], "ions'_part_of_the_permittivity_33": {"linear": 7.38, "between fields of ±1 MV/cm": 7.37}, "with_the_ions_clamped": {"e33_C_per_m2": -0.53, "C33_GPa": 377}, "ions'_part_of_e33_C_per_m2": {"linear": 2.84, "between strains of ±0.5%": 2.85}}}}, "changes": {"from": "Al0.75Sc0.25N with Ga on 16.7% of the cation sites, as a (0001) film at 0% biaxial strain", "the wurtzite phase's static permittivity along c": {"r²SCAN+rVV10": 0.6, "r²SCAN": 0.59, "PBEsol": 0.69, "LDA": 0.7, "methods_agree_on_the_sign": "yes"}, "the wurtzite phase's e33, in C/m²": {"r²SCAN+rVV10": 0.29, "r²SCAN": 0.29, "PBEsol": 0.32, "LDA": 0.34, "methods_agree_on_the_sign": "yes"}, "the wurtzite phase's d33 with its plane clamped, in pm/V": {"r²SCAN+rVV10": 2.0, "r²SCAN": 1.92, "PBEsol": 2.49, "LDA": 2.51, "methods_agree_on_the_sign": "yes"}, "the wurtzite phase's thickness coupling kt², in %": {"r²SCAN+rVV10": 3.9, "r²SCAN": 3.8, "PBEsol": 4.6, "LDA": 4.8, "methods_agree_on_the_sign": "yes"}, "the wurtzite phase's C33, in GPa": {"r²SCAN+rVV10": -23, "r²SCAN": -24, "PBEsol": -24, "LDA": -25, "methods_agree_on_the_sign": "yes"}}, "r²SCAN+rVV10_structure_of_the_wurtzite_phase": {"cell_A": [[9.78, 0.0, 0.0], [0.0, 11.292, 0.0], [0.0, 0.0, 10.003]], "fractional_positions": {"Al": "0.9992 0.0040 0.0010; 0.1609 0.2510 0.0032; 0.9985 0.1628 0.2507; 0.1623 0.4118 0.2481; 0.9941 0.0013 0.5026; 0.9939 0.1668 0.7534; 0.0006 0.4999 0.0005; 0.1564 0.9204 0.2571; 0.9946 0.4981 0.5030; 0.1570 0.7536 0.5072; 0.9916 0.6653 0.7495; 0.1584 0.9199 0.7477; 0.3304 0.1725 0.2608; 0.5025 0.4080 0.2592; 0.5100 0.2486 0.5003; 0.3332 0.4964 0.0097; 0.5009 0.7495 0.9999; 0.5070 0.9212 0.2559; 0.5089 0.7511 0.5040; 0.5031 0.9136 0.7480; 0.8371 0.2464 0.0019; 0.6694 0.1612 0.2559; 0.8341 0.2495 0.5024; 0.6754 0.1648 0.7488; 0.8389 0.7500 0.0004; 0.8378 0.9206 0.2512; 0.6762 0.5006 0.5026; 0.8407 0.9165 0.7514", "Ga": "0.1534 0.2527 0.5009; 0.1585 0.4165 0.7554; 0.0026 0.6703 0.2538; 0.6739 0.9990 0.5054; 0.8378 0.4147 0.7539; 0.6665 0.5011 0.0012; 0.8337 0.7508 0.5018; 0.6756 0.6715 0.7553", "Sc": "0.1564 0.7512 0.9893; 0.3293 0.0003 0.0043; 0.5024 0.2528 0.0002; 0.3326 0.9945 0.4835; 0.3285 0.1650 0.7354; 0.5053 0.4177 0.7392; 0.3314 0.6728 0.2437; 0.3279 0.4971 0.4842; 0.3332 0.6685 0.7415; 0.6726 0.9956 0.9904; 0.8364 0.4121 0.2427; 0.6692 0.6708 0.2412", "N": "0.0001 0.0031 0.1923; 0.1625 0.2472 0.1959; 0.9923 0.1622 0.4409; 0.1452 0.4136 0.4355; 0.9971 0.0051 0.6925; 0.1459 0.2534 0.6946; 0.9988 0.1680 0.9447; 0.1655 0.4170 0.9530; 0.0133 0.5064 0.1878; 0.1587 0.7640 0.1956; 0.0016 0.6621 0.4497; 0.1453 0.9118 0.4455; 0.9981 0.5040 0.6930; 0.1481 0.7562 0.7011; 0.9833 0.6553 0.9372; 0.1540 0.9270 0.9360; 0.3311 0.0034 0.2248; 0.5015 0.2440 0.2108; 0.3343 0.1813 0.4539; 0.5177 0.4117 0.4519; 0.3322 0.9832 0.6955; 0.5162 0.2401 0.6904; 0.3212 0.1743 0.9447; 0.4961 0.4275 0.9464; 0.3343 0.4839 0.2076; 0.4996 0.7675 0.1875; 0.3317 0.6842 0.4601; 0.5171 0.9091 0.4438; 0.3211 0.4936 0.6886; 0.5149 0.7547 0.6921; 0.3410 0.6590 0.9597; 0.4971 0.9053 0.9360; 0.6693 0.0000 0.2009; 0.8331 0.2339 0.1913; 0.6719 0.1665 0.4461; 0.8345 0.4142 0.4516; 0.6723 0.9981 0.7060; 0.8348 0.2470 0.6925; 0.6804 0.1720 0.9365; 0.8382 0.4122 0.9552; 0.6539 0.4923 0.1955; 0.8461 0.7612 0.1894; 0.6663 0.6630 0.4490; 0.8378 0.9176 0.4420; 0.6827 0.5084 0.6927; 0.8383 0.7558 0.6964; 0.6701 0.6721 0.9558; 0.8510 0.9091 0.9402"}}, "run_times": ["one phase's search with PET-MAD, and its r²SCAN+rVV10 relaxations in our DFT code, 2 runs (96 atoms): 133 to 204 s each on 8 vCPUs (AMD EPYC).", "one phase's r²SCAN+rVV10 relaxations in our DFT code as a clamped film, with starts and steps from PET-MAD (96 atoms): 125 s on 8 vCPUs (AMD EPYC).", "r²SCAN+rVV10 relaxations and responses to fields and strains, for 1 phase, in our DFT code (96 atoms): 1,073 s on 16 vCPUs (Intel Xeon).", "the phases relaxed again in r²SCAN, in our DFT code, with steps from PET-MAD (96 atoms): 80 s on 8 vCPUs (AMD EPYC).", "r²SCAN relaxations and responses to fields and strains, for 1 phase, in our DFT code (96 atoms): 432 s on 16 vCPUs (AMD EPYC).", "the phases relaxed again in PBEsol, in our DFT code, with steps from PET-MAD (96 atoms): 68 s on 8 vCPUs (AMD EPYC).", "PBEsol relaxations and responses to fields and strains, for 1 phase, in our DFT code (96 atoms): 772 s on 16 vCPUs (AMD EPYC 9755).", "the phases relaxed again in LDA, in our DFT code, with steps from PET-MAD (96 atoms): 72 s on 8 vCPUs (Intel Xeon).", "LDA relaxations and responses to fields and strains, for 1 phase, in our DFT code (96 atoms): 738 s on 16 vCPUs (Intel Xeon).", "HSE06 single points in our DFT code, with a search for lower electronic states (96 atoms): 120 s on 16 vCPUs (AMD EPYC)."]}